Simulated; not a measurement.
{"formula": "InTa3O9", "space_group": "P2_1/m", "property": "infrared spectrum", "method": {"name": "r²SCAN, from the harmonic vibrations at Γ and the Born charges", "program": "dft", "known_error": "In our tests of r²SCAN on 200 measured infrared and Raman lines of 41 crystals, half of the frequencies were within 1.6% and nine in ten within 7%, soft ones worst, but no intensity was compared with a measurement."}, "notes": ["By symmetry, the optical modes are 20Ag + 16Bg, seen in Raman spectra alone; and 18Au + 21Bu, seen in infrared spectra alone.", "Only a few kinds of bond are examined in naming a mode's motion, so it may also stretch others.", "The lines are at their harmonic, transverse frequencies, and a negative one is imaginary. Stability away from Γ wasn't calculated. Intensities are areas, averaged over directions and for a mole of the formula as it's written. A relative one has the largest as 100, and is null where symmetry forbids the line. Brackets give the direction of the field that is absorbed. Only the main shares of the kinetic energy are given.", "The values leave out spin–orbit coupling.", "The remaining notes are on the crystal's structure and ground state.", "In a wide-gap oxide of Ti, V, Nb, Ta, Mo or W, the gap in r²SCAN is typically 0 to 15% below the measured edge of absorption, by our tests."], "caution": "Some of these results are doubtful; see the notes after them.", "values": {"infrared_active_lines": 39, "strongest_line_cm-1": null, "as_calculated_for_the_unstable_structure": {"strongest_line_cm-1": 112, "its_intensity_km_per_mol": 2028, "total_intensity_km_per_mol": 21141, "highest_polar_longitudinal_frequency_cm-1": 945, "lines": [{"frequency_cm-1": -32, "symmetry": "Au (∥ b)", "relative_intensity": 18, "raman_active": false, "kinetic_energy": "Ta 93%"}, {"frequency_cm-1": 58, "symmetry": "Au (∥ b)", "relative_intensity": 3, "raman_active": false, "kinetic_energy": "Ta 88%"}, {"frequency_cm-1": 66, "symmetry": "Bg", "relative_intensity": null, "raman_active": true, "kinetic_energy": "Ta 96%"}, {"frequency_cm-1": 79, "symmetry": "Ag", "relative_intensity": null, "raman_active": true, "kinetic_energy": "In 84%"}, {"frequency_cm-1": 80, "symmetry": "Au (∥ b)", "relative_intensity": 12, "raman_active": false, "kinetic_energy": "Ta 68%, O 18%"}, {"frequency_cm-1": 97, "symmetry": "Au (∥ b)", "relative_intensity": 16, "raman_active": false, "kinetic_energy": "In 58%, Ta 33%"}, {"frequency_cm-1": 100, "symmetry": "Bu (⊥ b)", "relative_intensity": 7, "raman_active": false, "kinetic_energy": "In 78%, Ta 15%"}, {"frequency_cm-1": 112, "symmetry": "Au (∥ b)", "relative_intensity": 100, "raman_active": false, "kinetic_energy": "Ta 53%, O 46%"}, {"frequency_cm-1": 113, "symmetry": "Bg", "relative_intensity": null, "raman_active": true, "kinetic_energy": "In 68%, Ta 24%"}, {"frequency_cm-1": 134, "symmetry": "Ag", "relative_intensity": null, "raman_active": true, "kinetic_energy": "Ta 73%, O 17%"}, {"frequency_cm-1": 136, "symmetry": "Bu (⊥ b)", "relative_intensity": 25, "raman_active": false, "kinetic_energy": "Ta 54%, O 36%"}, {"frequency_cm-1": 142, "symmetry": "Bg", "relative_intensity": null, "raman_active": true, "kinetic_energy": "Ta 87%"}, {"frequency_cm-1": 148, "symmetry": "Bu (⊥ b)", "relative_intensity": 40, "raman_active": false, "kinetic_energy": "Ta 73%, O 23%"}, {"frequency_cm-1": 154, "symmetry": "Au (∥ b)", "relative_intensity": 0, "raman_active": false, "kinetic_energy": "Ta 60%, O 36%"}, {"frequency_cm-1": 163, "symmetry": "Bu (⊥ b)", "relative_intensity": 12, "raman_active": false, "kinetic_energy": "Ta 54%, O 41%"}, {"frequency_cm-1": 173, "symmetry": "Ag", "relative_intensity": null, "raman_active": true, "kinetic_energy": "In 70%, Ta 20%"}, {"frequency_cm-1": 182, "symmetry": "Bu (⊥ b)", "relative_intensity": 52, "raman_active": false, "kinetic_energy": "O 45%, In 39%, Ta 16%"}, {"frequency_cm-1": 185, "symmetry": "Au (∥ b)", "relative_intensity": 26, "raman_active": false, "kinetic_energy": "O 60%, Ta 38%"}, {"frequency_cm-1": 186, "symmetry": "Ag", "relative_intensity": null, "raman_active": true, "kinetic_energy": "Ta 63%, O 25%"}, {"frequency_cm-1": 198, "symmetry": "Bu (⊥ b)", "relative_intensity": 19, "raman_active": false, "kinetic_energy": "Ta 62%, O 38%"}, {"frequency_cm-1": 201, "symmetry": "Bg", "relative_intensity": null, "raman_active": true, "kinetic_energy": "Ta 57%, O 28%, In 15%"}, {"frequency_cm-1": 209, "symmetry": "Au (∥ b)", "relative_intensity": 10, "raman_active": false, "kinetic_energy": "O 70%, Ta 30%"}, {"frequency_cm-1": 210, "symmetry": "Ag", "relative_intensity": null, "raman_active": true, "kinetic_energy": "Ta 50%, O 39%"}, {"frequency_cm-1": 224, "symmetry": "Bu (⊥ b)", "relative_intensity": 36, "raman_active": false, "kinetic_energy": "O 52%, Ta 35%"}, {"frequency_cm-1": 231, "symmetry": "Ag", "relative_intensity": null, "raman_active": true, "kinetic_energy": "O 63%, Ta 31%"}, {"frequency_cm-1": 251, "symmetry": "Bu (⊥ b)", "relative_intensity": 17, "raman_active": false, "kinetic_energy": "O 84%"}, {"frequency_cm-1": 252, "symmetry": "Bg", "relative_intensity": null, "raman_active": true, "kinetic_energy": "O 83%, Ta 15%"}, {"frequency_cm-1": 268, "symmetry": "Ag", "relative_intensity": null, "raman_active": true, "kinetic_energy": "O 92%"}, {"frequency_cm-1": 272, "symmetry": "Au (∥ b)", "relative_intensity": 12, "raman_active": false, "kinetic_energy": "O 86%"}, {"frequency_cm-1": 284, "symmetry": "Ag", "relative_intensity": null, "raman_active": true, "kinetic_energy": "O 98%"}, {"frequency_cm-1": 285, "symmetry": "Bg", "relative_intensity": null, "raman_active": true, "kinetic_energy": "O 94%"}, {"frequency_cm-1": 288, "symmetry": "Bu (⊥ b)", "relative_intensity": 0, "raman_active": false, "kinetic_energy": "O 62%, Ta 27%"}, {"frequency_cm-1": 301, "symmetry": "Au (∥ b)", "relative_intensity": 20, "raman_active": false, "kinetic_energy": "O 84%, Ta 15%"}, {"frequency_cm-1": 305, "symmetry": "Bu (⊥ b)", "relative_intensity": 27, "raman_active": false, "kinetic_energy": "O 80%, Ta 17%"}, {"frequency_cm-1": 313, "symmetry": "Ag", "relative_intensity": null, "raman_active": true, "kinetic_energy": "O 95%"}, {"frequency_cm-1": 324, "symmetry": "Bg", "relative_intensity": null, "raman_active": true, "kinetic_energy": "O 93%"}, {"frequency_cm-1": 336, "symmetry": "Bu (⊥ b)", "relative_intensity": 36, "raman_active": false, "kinetic_energy": "O 80%, Ta 18%"}, {"frequency_cm-1": 337, "symmetry": "Ag", "relative_intensity": null, "raman_active": true, "kinetic_energy": "O 85%"}, {"frequency_cm-1": 347, "symmetry": "Bg", "relative_intensity": null, "raman_active": true, "kinetic_energy": "O 97%"}, {"frequency_cm-1": 355, "symmetry": "Au (∥ b)", "relative_intensity": 22, "raman_active": false, "kinetic_energy": "O 95%", "motion": "stretches Ta–O"}, {"frequency_cm-1": 356, "symmetry": "Bu (⊥ b)", "relative_intensity": 70, "raman_active": false, "kinetic_energy": "O 83%, Ta 16%"}, {"frequency_cm-1": 366, "symmetry": "Au (∥ b)", "relative_intensity": 8, "raman_active": false, "kinetic_energy": "O 77%, Ta 22%"}, {"frequency_cm-1": 374, "symmetry": "Bu (⊥ b)", "relative_intensity": 5, "raman_active": false, "kinetic_energy": "O 96%"}, {"frequency_cm-1": 388, "symmetry": "Ag", "relative_intensity": null, "raman_active": true, "kinetic_energy": "O 97%"}, {"frequency_cm-1": 389, "symmetry": "Ag", "relative_intensity": null, "raman_active": true, "kinetic_energy": "O 98%"}, {"frequency_cm-1": 399, "symmetry": "Bu (⊥ b)", "relative_intensity": 31, "raman_active": false, "kinetic_energy": "O 96%"}, {"frequency_cm-1": 414, "symmetry": "Ag", "relative_intensity": null, "raman_active": true, "kinetic_energy": "O 95%"}, {"frequency_cm-1": 419, "symmetry": "Bg", "relative_intensity": null, "raman_active": true, "kinetic_energy": "O 94%"}, {"frequency_cm-1": 425, "symmetry": "Bu (⊥ b)", "relative_intensity": 25, "raman_active": false, "kinetic_energy": "O 85%"}, {"frequency_cm-1": 433, "symmetry": "Bg", "relative_intensity": null, "raman_active": true, "kinetic_energy": "O 100%", "motion": "stretches Ta–O"}, {"frequency_cm-1": 443, "symmetry": "Ag", "relative_intensity": null, "raman_active": true, "kinetic_energy": "O 98%"}, {"frequency_cm-1": 453, "symmetry": "Bu (⊥ b)", "relative_intensity": 13, "raman_active": false, "kinetic_energy": "O 83%, Ta 17%"}, {"frequency_cm-1": 456, "symmetry": "Au (∥ b)", "relative_intensity": 75, "raman_active": false, "kinetic_energy": "O 96%", "motion": "stretches Ta–O"}, {"frequency_cm-1": 457, "symmetry": "Bu (⊥ b)", "relative_intensity": 3, "raman_active": false, "kinetic_energy": "O 90%"}, {"frequency_cm-1": 461, "symmetry": "Ag", "relative_intensity": null, "raman_active": true, "kinetic_energy": "O 99%", "motion": "stretches Ta–O"}, {"frequency_cm-1": 475, "symmetry": "Au (∥ b)", "relative_intensity": 6, "raman_active": false, "kinetic_energy": "O 98%", "motion": "stretches Ta–O"}, {"frequency_cm-1": 480, "symmetry": "Ag", "relative_intensity": null, "raman_active": true, "kinetic_energy": "O 98%"}, {"frequency_cm-1": 497, "symmetry": "Bu (⊥ b)", "relative_intensity": 9, "raman_active": false, "kinetic_energy": "O 95%"}, {"frequency_cm-1": 520, "symmetry": "Ag", "relative_intensity": null, "raman_active": true, "kinetic_energy": "O 97%"}, {"frequency_cm-1": 535, "symmetry": "Bg", "relative_intensity": null, "raman_active": true, "kinetic_energy": "O 99%", "motion": "stretches Ta–O"}, {"frequency_cm-1": 575, "symmetry": "Au (∥ b)", "relative_intensity": 63, "raman_active": false, "kinetic_energy": "O 99%", "motion": "stretches Ta–O"}, {"frequency_cm-1": 575, "symmetry": "Bu (⊥ b)", "relative_intensity": 49, "raman_active": false, "kinetic_energy": "O 92%", "motion": "stretches Ta–O"}, {"frequency_cm-1": 603, "symmetry": "Au (∥ b)", "relative_intensity": 2, "raman_active": false, "kinetic_energy": "O 98%", "motion": "stretches Ta–O"}, {"frequency_cm-1": 607, "symmetry": "Bg", "relative_intensity": null, "raman_active": true, "kinetic_energy": "O 99%", "motion": "stretches Ta–O"}, {"frequency_cm-1": 632, "symmetry": "Bg", "relative_intensity": null, "raman_active": true, "kinetic_energy": "O 98%", "motion": "stretches Ta–O"}, {"frequency_cm-1": 646, "symmetry": "Bu (⊥ b)", "relative_intensity": 89, "raman_active": false, "kinetic_energy": "O 95%", "motion": "stretches Ta–O"}, {"frequency_cm-1": 658, "symmetry": "Ag", "relative_intensity": null, "raman_active": true, "kinetic_energy": "O 99%", "motion": "stretches Ta–O"}, {"frequency_cm-1": 673, "symmetry": "Au (∥ b)", "relative_intensity": 1, "raman_active": false, "kinetic_energy": "O 95%", "motion": "stretches Ta–O"}, {"frequency_cm-1": 677, "symmetry": "Ag", "relative_intensity": null, "raman_active": true, "kinetic_energy": "O 97%", "motion": "stretches Ta–O"}, {"frequency_cm-1": 701, "symmetry": "Bg", "relative_intensity": null, "raman_active": true, "kinetic_energy": "O 97%", "motion": "stretches Ta–O"}, {"frequency_cm-1": 829, "symmetry": "Bu (⊥ b)", "relative_intensity": 82, "raman_active": false, "kinetic_energy": "O 98%", "motion": "stretches Ta–O"}, {"frequency_cm-1": 846, "symmetry": "Bg", "relative_intensity": null, "raman_active": true, "kinetic_energy": "O 100%", "motion": "stretches Ta–O"}, {"frequency_cm-1": 853, "symmetry": "Au (∥ b)", "relative_intensity": 0, "raman_active": false, "kinetic_energy": "O 100%", "motion": "stretches Ta–O"}, {"frequency_cm-1": 946, "symmetry": "Ag", "relative_intensity": null, "raman_active": true, "kinetic_energy": "O 97%", "motion": "stretches Ta–O"}, {"frequency_cm-1": 962, "symmetry": "Bg", "relative_intensity": null, "raman_active": true, "kinetic_energy": "O 99%", "motion": "stretches Ta–O"}]}}, "structure": {"cell": {"a": 5.126, "b": 7.393, "c": 8.279, "beta": 91.99}, "sites": [["In", "2e", 0.0268, 0.25, 0.4411], ["Ta", "2a", 0, 0, 0], ["Ta", "4f", 0.474, 0.0078, 0.6964], ["O", "2e", 0.1083, 0.25, 0.9766], ["O", "2e", 0.3244, 0.25, 0.6502], ["O", "2e", 0.3955, 0.25, 0.3177], ["O", "4f", 0.15, 0.5691, 0.7854], ["O", "4f", 0.2552, 0.5527, 0.4718], ["O", "4f", 0.3287, 0.5601, 0.1204]], "relaxed_in": "r²SCAN", "starting_structure": "a calculated one from the Materials Project"}, "ground_state": {"method": "r²SCAN", "program": "dft", "energy_above_hull_meV_per_atom": 55, "magnetic_order": "none"}, "notes_on_the_results": {"notes": ["The second strongest line, at 646 cm⁻¹, is 89% as strong as the strongest, so a small error could make them change places. No line or strength counts as a value, since the structure is unstable.", "The Born charges, as means over directions and each element's atoms, are 3.93 for In, 7.15 for Ta and −2.82 for O. A line's dipole needn't follow from the mean Born charges, since their principal values run from 6.13 to 9.16 for Ta and from −6.89 to −1.10 for O.", "An imaginary frequency means that in r²SCAN the crystal would distort along that vibration. Moving the atoms along the vibration at 32i cm⁻¹ would lower the space group to P2_1.", "The remaining notes are on the crystal's structure and ground state.", "Learned potentials relaxed some other structures of this formula and put them higher, and DFT didn't calculate them, so one may still be lower."]}, "run_times": {"this_property": ["r²SCAN DFPT Γ-point phonons, permittivity and Born charges with their ground state (26 atoms, 36 k-points, further k-points of its own for the field's response): 1.8 min on 16 vCPUs (AMD EPYC).", "r²SCAN DFPT Γ-point phonons with their ground state (26 atoms, 112 k-points): 2.9 min on 16 vCPUs (AMD EPYC).", "Together these used 75 vCPU-minutes."]}}